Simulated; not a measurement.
{"formula": "Y6NiRh5", "space_group": "Cmmm", "property": "orbital make-up of the electronic states", "method": {"name": "r²SCAN, with Löwdin's projections of the states", "program": "our DFT code", "known_error": "In our tests on 61 crystals, our DFT code and VASP agreed within 0.05 eV on a centre and 1 point on a share nine times in ten, but another choice of orbitals often changes a share by 10 to 60% of itself, and typically moves a centre by 0.1 eV, or by 0.3 for an early metal's d and 0.7 for a metal's p."}, "notes": ["Our DFT code projects the states on free atoms' orbitals, made orthogonal by Löwdin's method, and our own script averages over energy, so counts and shares are approximate.", "A shell's centre is the mean energy of the middle 80% of its filled states, over all its element's atoms, and its marks are the means around their 10% and 90% points. Its count includes its share of the bonds, so a formally empty shell has one too.", "Energies are from the Fermi level, and states are counted down to −12 eV, or −17 for Y 4d. A shell may have gaps between its marks, so its centre is a mean and needn't be a level. Weight in a distant band can pull a mark far out, and the centre too.", "Densities of states are of both spins, and are converged to about 5%, except beside narrow peaks and in dips. Those at the Fermi level are averaged over about 0.1 eV, so beside a steep edge they take in its tail.", "The rest of the states lies in shells that aren't named, such as most elements' outer s, or in no orbital, as between the atoms. Most metals' empty p shells aren't projected on, so their neighbours' counts and shares take in part of that weight.", "The d shell of Y is wide enough to take in part of the neighbours' states, so its weight in the filled states and at the Fermi level can be too high."], "values": {"filled_shells": {"Y 4d": {"electrons_per_atom": 2.0, "centre_eV": -2.49, "lower_mark_eV": -3.8, "upper_mark_eV": -0.7}, "Ni 3d": {"electrons_per_atom": 8.9, "centre_eV": -1.71, "lower_mark_eV": -2.5, "upper_mark_eV": -1.1}, "Rh 4d": {"electrons_per_atom": 8.4, "centre_eV": -2.49, "lower_mark_eV": -3.5, "upper_mark_eV": -1.5}}, "states_at_the_fermi_level_per_eV_per_atom": 0.5, "mean_states_per_eV_per_atom_in_ranges_from_the_fermi_level": {"−1.5 to 0 eV": 0.57, "−0.3 to 0 eV": 0.41, "0 to 0.3 eV": 0.55, "0 to 1.5 eV": 0.66}, "shares_at_the_fermi_level_percent": {"Rh 4d": 37, "Y 4d": 36, "Ni 3d": 9, "the rest": 18}, "states_at_the_fermi_level_per_eV_per_atom_of_its_element": {"Y 4d": 0.36, "Ni 3d": 0.54, "Rh 4d": 0.44}}, "structure": {"cell": {"a": 4.823, "b": 14.481, "c": 6.811}, "sites": [["Y", "4k", 0, 0, 0.2487], ["Y", "8n", 0, 0.3339, 0.2491], ["Ni", "2b", 0.5, 0, 0], ["Rh", "2c", 0.5, 0, 0.5], ["Rh", "4i", 0, 0.1665, 0], ["Rh", "4j", 0, 0.1671, 0.5]], "relaxed_in": "r²SCAN", "starting_structure": "a calculated one from the Alexandria database"}, "ground_state": {"method": "r²SCAN", "program": "our DFT code", "energy_above_hull_meV_per_atom": 13, "magnetic_order": "none"}, "notes_on_the_results": {"notes": ["Within 1.5 eV of the Fermi level the density of states, per eV and atom and averaged over about 0.1 eV, is highest (1.74) at the lower end of that range. Within 1.5 eV of the Fermi level it is lowest (0.37) at −0.25 eV."]}, "run_times": {"this_property": ["Our DFT code, r²SCAN single point with density of states (12 atoms, 320 k-points, 1,960-point k-mesh for the density of states): 51 s on 16 vCPUs (AMD EPYC)."]}}